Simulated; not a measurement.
{"formula": "BaSc2S4", "space_group": "Pnma", "property": "electronic permittivity and Born charges", "method": {"name": "HSE06 perturbation theory, with the ions held, on the structure from r²SCAN", "program": "dft", "known_error": "In our tests of HSE06 on 19 crystals without moments, the electronic permittivity was typically 2% from the measured one, and at worst 35% too low."}, "notes": ["The indices and the reflectance, at normal incidence, hold well below the gap and above the vibrations, and the polarisability is by Clausius and Mossotti's relation. A single permittivity is a mean over directions, and the single index and the reflectance follow from the mean electronic permittivity. The principal indices are listed lowest first, and the birefringence is their spread.", "Tensors have x along a and y in the plane of a and b, and a Born tensor is that of the atom at its site's listed position, with a row for each direction of the field. An element's sites are numbered in the structure's order.", "The structure's stability wasn't tested in HSE06.", "The remaining notes are on the crystal's structure and ground state.", "The gap in r²SCAN is typically 20 to 30% too narrow, by our tests."], "caution": "Some of these results are doubtful; see the notes after them.", "values": {"electronic_permittivity": 6.0, "refractive_index": 2.45, "principal_refractive_indices": [2.402, 2.457, 2.488], "birefringence": 0.086, "reflectance_below_the_gap": 0.177, "electronic_polarisability_Å3_per_formula_unit": 23.9, "electronic_permittivity_tensor": [[5.77, 0, 0], [0, 6.19, 0], [0, 0, 6.04]], "born_charges_e": [{"site": "Ba", "mean": 2.76, "tensor": [[3.08, 0, 0], [0, 2.35, 0], [0.16, 0, 2.86]]}, {"site": "Sc1", "mean": 3.79, "tensor": [[3.13, 0, -0.26], [0, 4.22, 0], [-0.11, 0, 4.02]]}, {"site": "Sc2", "mean": 3.71, "tensor": [[3.39, 0, -0.45], [0, 4.32, 0], [-0.31, 0, 3.41]]}, {"site": "S1", "mean": -2.5, "tensor": [[-2.27, 0, -0.07], [0, -2.75, 0], [-0.01, 0, -2.48]]}, {"site": "S2", "mean": -2.64, "tensor": [[-3.18, 0, -0.16], [0, -2.81, 0], [-0.12, 0, -1.94]]}, {"site": "S3", "mean": -2.49, "tensor": [[-2.11, 0, 0.06], [0, -2.79, 0], [0.03, 0, -2.59]]}, {"site": "S4", "mean": -2.62, "tensor": [[-2.03, 0, 0.45], [0, -2.54, 0], [0.54, 0, -3.29]]}]}, "structure": {"cell": {"a": 11.963, "b": 3.841, "c": 13.92}, "sites": [["Ba", "4c", 0.2404, 0.25, 0.1651], ["Sc", "4c", 0.0626, 0.25, 0.3929], ["Sc", "4c", 0.0776, 0.25, 0.9002], ["S", "4c", 0.0794, 0.25, 0.5746], ["S", "4c", 0.295, 0.25, 0.8503], ["S", "4c", 0.3824, 0.25, 0.5221], ["S", "4c", 0.475, 0.25, 0.2836]], "relaxed_in": "r²SCAN", "starting_structure": "a calculated one from the Alexandria database"}, "ground_state": {"method": "r²SCAN", "program": "dft", "energy_above_hull_meV_per_atom": 0, "magnetic_order": "none"}, "notes_on_the_results": {"notes": ["Those differ slightly, which adds to the error of any difference between the runs, and can by itself fail a check.", "The field's k-mesh was a little too coarse. So HSE06's response is corrected by two thirds of the change that r²SCAN shows from that mesh to a converged one, since HSE06's electronic permittivity changed by about that share in our tests. Uncorrected, the mean electronic permittivity is 5.87."]}, "run_times": {"this_property": ["HSE06 single point (28 atoms, 8 k-points): 22 s on 16 vCPUs (AMD EPYC).", "HSE06 DFPT permittivity and Born charges with their ground state (28 atoms, 8 k-points): 20 min on 32 vCPUs (Intel Xeon).", "r²SCAN DFPT permittivity and Born charges with their ground state (28 atoms, 8 k-points): 3.2 min on 16 vCPUs (Intel Xeon).", "r²SCAN DFPT permittivity and Born charges with their ground state (28 atoms, 24 k-points, further k-points of its own for the field's response): 57 s on 16 vCPUs (AMD EPYC).", "Together these used 12 vCPU-hours."]}}